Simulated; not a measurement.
{"formula": "Rb3Dy2TmTe6", "space_group": "C2/m", "property": "effective masses", "method": {"name": "r²SCAN+rVV10 without spin–orbit coupling or phonons, as the bare bands' conductivity masses, averaged over each edge's carriers at 300 K", "program": "Our DFT code and BoltzTraP2 26.3.1", "known_error": "We have no test with 4f electrons in the core, and in our tests against HSE06 with spin–orbit coupling, r²SCAN's mean masses were 8% off for the electrons of 12 semiconductors and 13% off for the holes of nine, which were mostly too light."}, "notes": ["A carrier's mass is the harmonic mean over directions.", "The distance to the next band is the least at one k-point, among the states within 0.1 eV of the edge.", "Spin–orbit coupling on its heavy atoms can change the masses markedly.", "Real 4f levels, which are left out, can lie within the gap, and then take the place of a band edge.", "Spin–orbit coupling splits a degenerate valence top, and can make the holes' density-of-states mass lighter.", "Coordinates of k are in the reciprocal axes of the conventional cell.", "The remaining notes are on the crystal's structure and ground state.", "Dy and Tm are calculated as trivalent, with their 4f electrons held in the core, so those moments and levels are left out. Their PAW files are pslibrary's, regenerated with an added f projector that was set by agreement with VASP.", "Tm's empty 4f level may really lie below the conduction band, and narrow the gap.", "The ground state leaves out spin–orbit coupling, which may narrow its gap.", "The gap in r²SCAN+rVV10 is typically 20 to 30% too narrow, by our tests."], "values": {"electron_mass_mₑ": 0.48, "electron_masses_by_direction_mₑ": {"along b": 0.41, "along a": 0.41, "normal to the ab plane": 0.71}, "electron_density_of_states_mass_mₑ": 1.3, "effective_density_of_conduction_states_at_300_K_per_cm3": 3.8e+19, "conduction_bottom_at": "zone-boundary point k = (0, 1, 0)", "distance_to_the_next_conduction_band_eV": 0.24, "hole_mass_mₑ": 0.52, "hole_masses_by_direction_mₑ": {"along b": 0.37, "along a": 0.37, "normal to the ab plane": 2.6}, "hole_density_of_states_mass_mₑ": 1.1, "effective_density_of_valence_states_at_300_K_per_cm3": 2.7e+19, "valence_top_at": "Γ", "distance_to_the_next_valence_band_eV": 0.0}, "structure": {"cell": {"a": 7.725, "b": 13.38, "c": 8.815, "beta": 106.98}, "sites": [["Rb", "2a", 0, 0, 0], ["Rb", "4g", 0, 0.3323, 0], ["Dy", "4h", 0, 0.1665, 0.5], ["Tm", "2d", 0, 0.5, 0.5], ["Te", "4i", 0.2366, 0, 0.701], ["Te", "8j", 0.232, 0.3348, 0.7005]], "relaxed_in": "r²SCAN+rVV10", "starting_structure": "a calculated one from the Alexandria database"}, "ground_state": {"method": "r²SCAN+rVV10", "program": "our DFT code", "energy_above_hull_meV_per_atom": 0, "magnetic_order_without_4f_moments": "none"}, "notes_on_the_results": {"notes": ["Two bands meet at the valence top, to within 5 meV."]}, "run_times": {"this_property": ["Our DFT code, r²SCAN+rVV10 single point with band energies, 6 runs (12 atoms, 3×3×3 k-mesh): from 17 s (bands at 46 k-points) to 70 s (bands at 112 k-points) on 16 vCPUs (Intel Xeon), summing to 3.8 min.", "BoltzTraP2, band interpolation and Boltzmann transport (12 atoms, 6 bands, 666 irreducible k-points): 22 s on 4 vCPUs (AMD EPYC).", "Together these used 61 vCPU-minutes."]}}